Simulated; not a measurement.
{"formula": "WB", "space_group": "I4_1/amd", "property": "the bulk modulus, at the volume where the RPA's energy is least", "method": {"name": "the RPA on the bulk modulus, starting from the crystal as relaxed in r²SCAN", "program": "VASP 6.6.1; our DFT code", "by_quantity": ["bulk modulus: RPA"], "in_general": "Exact exchange plus correlation in the random-phase approximation (RPA), on r²SCAN's orbitals (usually PBEsol's with Na), at five volumes, without vibrations. The ground state's method gives the curve's shape. Against measurements listed by Goldzak et al. (2022) and Levämäki et al. (2014), it missed on average by 2% for seven simple insulators, 4% for ten nonmagnetic transition metals and 7% for five soft metals. r²SCAN missed by 3, 8 and 6%. VASP gives the exchange and correlation energies, or our DFT code for a soft metal, and the other repeats them only in a separate check. Our own scripts choose the cells, combine and extrapolate the runs, and fit the curve.", "caveats": ["VASP freezes the 4f shell of W, which can tilt the RPA's energy with the volume. In our tests at two volumes 15% apart, VASP favoured the smaller more than a second program, our DFT code, did, by 25 meV per atom in HfO₂, 11 in KTaO₃ and 15 in WO₃.", "The error allows for that.", "The error is judged from the energies' scatter and their changes with the settings, and from the error of the volume, on which a modulus depends steeply. It leaves out the RPA's own error."]}, "notes": ["VASP calculated the energy by the RPA, with exact exchange, on r²SCAN's orbitals, at 8.46, 9.35, 10.34, 11.43 and 12.63 Å³ per atom. The cell's shape changes as it does under a slight pressure in r²SCAN. At each volume, r²SCAN relaxed the atoms.", "VASP freezes the 4f shell of W, which can tilt the RPA's energy with the volume. In our tests at two volumes 15% apart, VASP favoured the smaller more than a second program, our DFT code, did, by 25 meV per atom in HfO₂, 11 in KTaO₃ and 15 in WO₃. The error allows for that.", "The error is judged from the energies' scatter and their changes with the settings, and from the error of the volume, on which a modulus depends steeply. It leaves out the RPA's own error. The calculations went as far as 144 k-points, with reduced cutoffs on the finest mesh."], "structure": {"origin_choice": 2, "cell": {"a": 3.129, "c": 16.891}, "sites": [["W", "8e", 0, 0.25, 0.0719], ["B", "8e", 0, 0.25, 0.2188]], "relaxed_in": "r²SCAN", "starting_structure": "a measured one from the Crystallography Open Database"}, "values": {"bulk_modulus_by_the_RPA_in_GPa": 359}, "notes_on_the_results": {"notes": ["Bulk modulus by the RPA: 359 ± 21 GPa, at zero pressure and without vibrations. That is at 10.31 Å³ per atom, where its energy is least.", "From the same cells r²SCAN gives 361 GPa, at its own 10.34 Å³ per atom. The two methods' own moduli differ by no more than the error, so this doesn't settle which is the larger.", "At those volumes the RPA's energy lies 520, 126, 0, 112 and 411 meV per atom above the lowest of them, and r²SCAN's figures are 537, 125, 0, 108 and 400.", "r²SCAN's curve is scaled and tilted to fit the RPA's energies, which scatter about it by 5.5 meV per atom. The symmetry is kept, so nothing here tests whether the crystal is stable."], "on_the_method": {"uncertainty_of_the_calculation": {"bulk modulus": "20 GPa"}}}, "run_times": {"this_calculation": ["Our DFT code, r²SCAN relaxation in a fixed cell, 7 runs (8 atoms, 1,024 k-points): from 4 s to 9 s (both of those: 3 steps) on 16 vCPUs (AMD EPYC), summing to 42 s."]}}